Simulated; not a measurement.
{"formula": "BaI2", "space_group": "P-62m", "property": "lattice thermal conductivity", "of": {"temperature_K": 300}, "method": {"name": "the phonons' Boltzmann equation with three-phonon, four-phonon and isotope scattering, and wave-like tunnelling between branches, on forces from r²SCAN+rVV10", "program": "The DFT code, phono3py 4.13 and FourPhonon 1.3, with our own scripts for the force constants", "known_error": "In our test of r²SCAN near 300 K on 7 crystals with such strongly damped phonons, it was typically a factor of 1.4 from the measured value, and mostly too low."}, "notes": ["The conductivity is a mean over directions, for the perfect lattice as it is at 0 K, whether or not that survives to this temperature.", "The force constants were fitted to the forces in 100 randomly displaced supercells, with Born charges found by perturbation theory with r²SCAN.", "The strongest bonds set the cubic forces' share, which says little of a loosely held atom.", "The carriers' medians are weighted by the heat that each mode carries, and that of the free path needn't be the product of the other two. These medians follow whichever modes still carry the heat, so more scattering can raise them.", "Branches are counted from the lowest at each wavevector.", "The phonons' mesh has 1,215 wavevectors, and a listed mode's share of the heat is that of all its equivalent wavevectors together. The modes nearest Γ also stand for the longer waves that the mesh misses, so their shares, and those of the lowest frequencies, depend on the mesh. The four-phonon rates are sampled at random, so the lifetime and share of a mode that is scattered mostly that way can be far off.", "Tunnelling between branches is in the conductivity, and is left out of the shares of the heat and of the medians.", "An element's sites are numbered in the order in which the structure lists them.", "Wavevectors q are in the reciprocal axes of the conventional cell.", "The values leave out spin–orbit coupling.", "The remaining notes are on the crystal's structure and ground state.", "The gap of a halide in r²SCAN+rVV10 is typically 25 to 35% too narrow, by our tests.", "With spin–orbit coupling a gap in r²SCAN+rVV10 is usually too narrow, so it needn't be nearer the real one than the gap without."], "caution": "Some of these results are doubtful; see the notes after them.", "structure": {"cell": {"a": 9.151, "c": 5.142}, "sites": [["Ba", "1a", 0, 0, 0], ["Ba", "2d", "1/3", "2/3", 0.5], ["I", "3f", 0.4072, 0, 0], ["I", "3g", 0.7431, 0, 0.5]], "relaxed_in": "r²SCAN+rVV10", "starting_structure": "a calculated one from the Materials Project"}, "values": {"conductivity_W_per_m_K": 0.4, "conductivity_by_axis_W_per_m_K": {"a": 0.37, "b": 0.37, "c": 0.47}, "isotopically_pure_conductivity_W_per_m_K": 0.4, "conductivity_in_100_nm_grains_W_per_m_K": 0.37, "conductivity_by_axis_within_one_100_nm_grain_W_per_m_K": {"a": 0.34, "b": 0.34, "c": 0.44}, "frequency_below_which_heat_is_carried_in_100_nm_grains_cm-1": {"50%": 35, "90%": 91}, "percent_of_heat_by_the_lowest_three_branches_in_100_nm_grains": 51, "lattice_thermal_diffusivity_mm2_per_s": 0.4, "isochoric_heat_capacity_MJ_per_m3_K": 0.99, "heat_carriers": {"median_free_path_nm": 3.0, "median_speed_km_per_s": 1.2, "median_lifetime_ps": 2.4, "percent_of_heat_capacity_that_carries_half_the_heat": 2.1}, "frequency_below_which_heat_is_carried_cm-1": {"50%": 29, "90%": 90}, "percent_of_heat_by_frequency_cm-1": {"0 to 20": 34, "20 to 40": 24, "40 to 60": 13, "60 to 80": 10, "80 to 100": 12, "100 to 120": 5, "over 120": 1}, "percent_of_heat_by_branch": {"1": 18, "2": 16, "3": 21, "4": 3, "5": 2, "6": 2, "7 to 27": 36}, "modes_that_carry_the_most_heat": [{"branch": 3, "at": "q = (1/9, 0, 0)", "equivalent_wavevectors": 6, "frequency_cm-1": 13, "speed_km_per_s": 2.8, "lifetime_ps": 18, "percent_of_heat": 5.4}, {"branch": 1, "at": "q = (1/9, 0, 1/15)", "equivalent_wavevectors": 12, "frequency_cm-1": 8, "speed_km_per_s": 1.3, "lifetime_ps": 28, "percent_of_heat": 3.2}, {"branch": 3, "at": "q = (1/9, 0, 1/15)", "equivalent_wavevectors": 12, "frequency_cm-1": 18, "speed_km_per_s": 2.8, "lifetime_ps": 6.0, "percent_of_heat": 3.0}, {"branch": 1, "at": "q = (1/9, 0, 0)", "equivalent_wavevectors": 6, "frequency_cm-1": 7, "speed_km_per_s": 1.5, "lifetime_ps": 30, "percent_of_heat": 2.7}, {"branch": 3, "at": "q = (0, 0, 1/15)", "equivalent_wavevectors": 2, "frequency_cm-1": 11, "speed_km_per_s": 2.5, "lifetime_ps": 29, "percent_of_heat": 2.4}, {"branch": 2, "at": "q = (1/9, 0, 0)", "equivalent_wavevectors": 6, "frequency_cm-1": 8, "speed_km_per_s": 1.7, "lifetime_ps": 19, "percent_of_heat": 2.1}, {"branch": 2, "at": "q = (1/9, 0, 1/15)", "equivalent_wavevectors": 12, "frequency_cm-1": 10, "speed_km_per_s": 1.5, "lifetime_ps": 12, "percent_of_heat": 1.9}, {"branch": 2, "at": "q = (1/9, 1/9, 1/15)", "equivalent_wavevectors": 12, "frequency_cm-1": 13, "speed_km_per_s": 1.6, "lifetime_ps": 10, "percent_of_heat": 1.4}], "heat_capacity_weighted_anharmonic_linewidth_percent_of_frequency": 6.9, "cubic_forces_at_classical_thermal_displacements_percent_of_harmonic": 21, "four_phonon_percent_of_heat_carrying_phonons_scattering": 18, "tunnelling_percent_of_conductivity": 36}, "ground_state": {"method": "r²SCAN+rVV10", "program": "dft", "energy_above_hull_meV_per_atom": 0, "magnetic_order": "none"}, "notes_on_the_results": {"notes": ["The conductivity would be 17% higher without four-phonon scattering, and unchanged in the relaxation-time approximation.", "Our own correction for the longest sound waves, which phono3py's mesh samples poorly, gives 6% of the conductivity.", "The grains' walls are taken to scatter every phonon. The conductivity in grains includes 0.14 W/(m K) of tunnelling, which was calculated again with the walls' scattering added to the modes' widths. The values by axis within one grain include tunnelling.", "Tunnelling isn't calculated again for the mean values without four-phonon scattering and with one isotope of each element, but is held at 0.14 W/(m K).", "By the fitted force constants, the lowest optical mode at Γ is 37 cm⁻¹, moving the atoms mostly along c, with 79% of its kinetic energy on Ba (67% on Ba2 and 11% on Ba1) and 21% on I (21% on I2); and the lowest mode of the waves that double the cell, at A, is 24 cm⁻¹, with 79% of its kinetic energy on I (40% on I1 and 39% on I2) and 21% on Ba (21% on Ba1). Under 40 cm⁻¹ the fit can be off by tens of cm⁻¹, and can hide a weak instability. A mode can be low because its atoms are heavy, so these shares needn't show which atom is held most loosely.", "At 300 K its phonons are strongly damped. Heat then also shifts their frequencies, which is left out, and can change the value by a third or more.", "A separate calculation of its harmonic spectrum, by frozen waves, found no imaginary mode at its own wavevectors."]}, "run_times": {"this_property": ["Drawing of randomly displaced supercells: 1 s on 4 vCPUs (AMD EPYC).", "r²SCAN+rVV10 single point, 20 runs: from 15 s to 31 s (both of those: 27 atoms, 4 k-points) on 4 vCPUs (AMD EPYC), summing to 6.3 min.", "r²SCAN+rVV10 single point, 84 runs: from 7 s (27 atoms, 6 k-points) to 20 s (45 atoms, 6 k-points) on 16 vCPUs (AMD EPYC), summing to 15 min.", "r²SCAN DFPT permittivity and Born charges with their ground state (9 atoms, 45 k-points, further k-points of its own for the field's response): 16 s on 16 vCPUs (AMD EPYC).", "phono3py and FourPhonon, phonon Boltzmann transport with three-phonon scattering and randomly sampled four-phonon processes, after a fit of force constants to given forces (9 atoms, 1,215 three-phonon q-points): 4.8 min on 16 vCPUs (AMD EPYC).", "Together these used 5.8 vCPU-hours."]}}